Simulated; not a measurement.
{"material": "Cu₃Au(111) on GaN(11−20) (wurtzite structure)", "family": "metal films on covalent crystals", "design": {"metal": "Cu3Au(111)", "substrate": "GaN(11-20)"}, "interface": "Cu₃Au(111) on GaN(11−20) (wurtzite structure)", "metal_structure": "L1₂", "model": "A clean film on a clean face, at 0 K. It is strained to a common cell with at least six of its atoms to a layer, and never to a smaller one or a multiple of that, even where the two lattices match, so it usually meets the face at many different sites. The work of adhesion is the work to part them, or twice the metal's surface energy if that is less. The contact angle follows from it by the Young–Dupré equation.", "method": "r²SCAN+rVV10 with PAW at 450 eV, in the DFT code. The learned potential PET-MAD searched for the face's reconstruction and the film's placing, and DFT relaxed the lowest that it found, with the ceramic's lower half held and the film's outer layers rigid. There is no dipole correction. Each material's crystal and surface energy, and an insulator's band edges, were calculated once beforehand, and aren't among this design's timed runs.", "check_against_measurements": {"summary": "This method failed its check. The work of adhesion was compared with published wetting, mostly read at second hand. Nearly all is of liquid drops, whose works were divided by 0.78, the median ratio of the liquids' measured tensions to the calculated surface energies. On 27 pairs, changes were 0.65 J/m² off, where 0.45 was allowed and predicting none gives 0.61, and the values were 0.7 J/m² too high on average, perhaps because the measured faces were oxidised. Changes of metal on one crystal were 0.44 off, against 0.70, and changes of crystal 0.92, against 0.36. The angle was not scored, and the height and the barrier are unchecked. Only six of the listed crystals were compared, and no film of Sb, Bi or a compound.", "properties": {}}, "warnings": ["The film is perfectly ordered, and none of its elements is let gather at a face. Its contact angle is only formal."], "work_of_adhesion_J_per_m2": 1.57, "work_to_part_J_per_m2": 1.57, "work_to_part_before_sides_relax_J_per_m2": 2.27, "work_to_part_by_PET_MAD_J_per_m2": 1.15, "given_back_as_sides_relax_J_per_m2": {"film": 0.32, "ceramic": 0.39}, "contact_angle_degrees": 92, "metal_surface_energy_J_per_m2": 1.63, "ceramic_surface_energy_mean_of_both_faces_J_per_m2": 2.18, "first_layer_above_highest_ceramic_atom_angstrom": 2.07, "first_layer_to_nearest_ceramic_atom": {"Au–Ga": {"least_angstrom": 2.47, "mean_angstrom": 2.72, "film_atoms": 6, "film_atoms_near_the_least": 4, "near_means_within_angstrom": 0.35}, "Au–N": {"least_angstrom": 2.35, "mean_angstrom": 2.79, "film_atoms": 6, "film_atoms_near_the_least": 2, "near_means_within_angstrom": 0.35}, "Cu–Ga": {"least_angstrom": 2.43, "mean_angstrom": 2.63, "film_atoms": 18, "film_atoms_near_the_least": 16, "near_means_within_angstrom": 0.35}, "Cu–N": {"least_angstrom": 1.99, "mean_angstrom": 2.58, "film_atoms": 18, "film_atoms_near_the_least": 8, "near_means_within_angstrom": 0.35}}, "in_the_top_angstrom_of_a_cell_of_the_bare_face": "2 N and 2 Ga", "area_angstrom2": 142.3, "film_principal_strains": [0.0074, -0.0157], "angle_as_laid_between_film_shortest_in_plane_bond_and_face_shortest_repeat_degrees": 0.0, "k_mesh": [5, 1, 1], "electron_barrier_with_HSE06_edges_eV": 1.46, "ceramic_HSE06_gap_on_its_mesh_eV": 3.25, "barrier_range_over_the_middle_atoms_eV": 0.16, "barrier_definition": "The bulk's HSE06 conduction edge, lined up on the electrostatic potential at the slab's middle atoms, less the slab's r²SCAN+rVV10 Fermi level. The range is the span of those atoms' line-ups. That span is between single sites of a thin, relaxed slab, and isn't the mean's error. In 173 test designs the innermost atoms alone moved the mean by at most about 0.25 eV.", "bulk_HSE06_and_r2SCAN_edges_seconds_on_16_CPUs": 12, "crystals": ["Cu₃Au is indexed in Pm-3m, with a = 3.716 Å, as DFT relaxed it. It started from the Crystallography Open Database's entry 9013496, which PET-MAD relaxed first."], "structure_relaxed_by_PET_MAD": {"cell_angstrom": [[0.0, 5.173, 0.0], [-27.507, 0.0, 0.0], [0.0, 0.0, 27.596]], "elements": ["Ga", "Ga", "Ga", "Ga", "Ga", "Ga", "Ga", "Ga", "Ga", "Ga", "N", "N", "N", "N", "N", "N", "N", "N", "N", "N", "Ga", "Ga", "Ga", "Ga", "Ga", "N", "N", "N", "N", "N", "Ga", "Ga", "Ga", "Ga", "Ga", "N", "N", "N", "N", "N", "Ga", "Ga", "Ga", "Ga", "Ga", "Ga", "Ga", "Ga", "Ga", "Ga", "N", "N", "N", "N", "N", "N", "N", "N", "N", "N", "Ga", "Ga", "Ga", "Ga", "Ga", "Ga", "Ga", "Ga", "Ga", "Ga", "N", "N", "N", "N", "N", "N", "N", "N", "N", "N", "Ga", "Ga", "Ga", "Ga", "Ga", "Ga", "Ga", "Ga", "Ga", "Ga", "N", "N", "N", "N", "N", "N", "N", "N", "N", "N", "Ga", "Ga", "Ga", "Ga", "Ga", "N", "N", "N", "N", "N", "Ga", "Ga", "Ga", "Ga", "Ga", "N", "N", "N", "N", "N", "Cu", "Cu", "Cu", "Cu", "Cu", "Cu", "Cu", "Cu", "Cu", "Cu", "Cu", "Cu", "Cu", "Cu", "Cu", "Cu", "Cu", "Cu", "Au", "Au", "Au", "Au", "Au", "Au", "Cu", "Cu", "Cu", "Cu", "Cu", "Cu", "Cu", "Cu", "Cu", "Cu", "Cu", "Cu", "Cu", "Cu", "Cu", "Cu", "Cu", "Cu", "Au", "Au", "Au", "Au", "Au", "Au", "Cu", "Cu", "Cu", "Cu", "Cu", "Cu", "Cu", "Cu", "Cu", "Cu", "Cu", "Cu", "Cu", "Cu", "Cu", "Cu", "Cu", "Cu", "Au", "Au", "Au", "Au", "Au", "Au", "Cu", "Cu", "Cu", "Cu", "Cu", "Cu", "Cu", "Cu", "Cu", "Cu", "Cu", "Cu", "Cu", "Cu", "Cu", "Cu", "Cu", "Cu", "Au", "Au", "Au", "Au", "Au", "Au"], "positions_angstrom": [[-3.49, 5.05, 5.707], [-8.991, 5.05, 5.707], [-14.493, 5.05, 5.707], [-19.994, 5.05, 5.707], [-25.496, 5.05, 5.707], [-2.012, 2.463, 5.707], [-7.513, 2.463, 5.707], [-13.014, 2.463, 5.707], [-18.516, 2.463, 5.707], [-24.017, 2.463, 5.707], [-3.68, 3.239, 5.5], [-9.181, 3.239, 5.5], [-14.682, 3.239, 5.5], [-20.184, 3.239, 5.5], [-25.685, 3.239, 5.5], [-1.822, 0.653, 5.5], [-7.324, 0.653, 5.5], [-12.825, 0.653, 5.5], [-18.327, 0.653, 5.5], [-23.828, 0.653, 5.5], [-4.595, 2.587, 7.051], [-10.097, 2.587, 7.051], [-15.598, 2.587, 7.051], [-21.1, 2.587, 7.051], [-26.601, 2.587, 7.051], [-4.59, 0.642, 7.08], [-10.091, 0.642, 7.08], [-15.593, 0.642, 7.08], [-21.094, 0.642, 7.08], [-26.596, 0.642, 7.08], [-0.906, 0.001, 7.051], [-6.408, 0.001, 7.051], [-11.909, 0.001, 7.051], [-17.41, 0.001, 7.051], [-22.912, 0.001, 7.051], [-0.912, 3.228, 7.08], [-6.413, 3.228, 7.08], [-11.914, 3.228, 7.08], [-17.416, 3.228, 7.08], [-22.917, 3.228, 7.08], [-3.668, 5.164, 8.689], [-9.169, 5.164, 8.689], [-14.67, 5.164, 8.689], [-20.172, 5.164, 8.689], [-25.673, 5.164, 8.689], [-1.834, 2.578, 8.689], [-7.335, 2.578, 8.689], [-12.837, 2.578, 8.689], [-18.338, 2.578, 8.689], [-23.84, 2.578, 8.689], [-3.668, 3.215, 8.689], [-9.169, 3.215, 8.689], [-14.67, 3.215, 8.689], [-20.172, 3.215, 8.689], [-25.673, 3.215, 8.689], [-1.834, 0.629, 8.689], [-7.335, 0.629, 8.689], [-12.837, 0.629, 8.689], [-18.338, 0.629, 8.689], [-23.84, 0.629, 8.689], [-0.903, 5.172, 10.268], [-6.407, 5.154, 10.252], [-11.921, 5.178, 10.275], [-17.422, 5.164, 10.273], [-22.935, 5.16, 10.277], [-4.579, 2.571, 10.267], [-10.088, 2.584, 10.264], [-15.597, 2.585, 10.27], [-21.096, 2.569, 10.261], [-26.578, 2.586, 10.28], [-0.907, 3.221, 10.275], [-6.416, 3.206, 10.279], [-11.918, 3.228, 10.266], [-17.431, 3.214, 10.281], [-22.934, 3.207, 10.297], [-4.576, 0.622, 10.28], [-10.083, 0.635, 10.28], [-15.585, 0.634, 10.282], [-21.098, 0.618, 10.28], [-26.575, 0.635, 10.291], [-3.642, -0.014, 11.875], [-9.153, 0.001, 11.869], [-14.674, 0.012, 11.897], [-20.184, -0.037, 11.873], [-25.677, 0.016, 11.919], [-1.818, 2.584, 11.872], [-7.327, 2.554, 11.879], [-12.862, 2.613, 11.849], [-18.337, 2.574, 11.892], [-23.837, 2.579, 11.921], [-3.638, 3.219, 11.864], [-9.148, 3.232, 11.87], [-14.678, 3.242, 11.87], [-20.163, 3.196, 11.862], [-25.655, 3.245, 11.893], [-1.835, 0.645, 11.866], [-7.328, 0.615, 11.856], [-12.845, 0.673, 11.882], [-18.374, 0.634, 11.867], [-23.847, 0.636, 11.896], [-4.57, 2.53, 13.386], [-10.146, 2.62, 13.375], [-15.604, 2.595, 13.432], [-21.107, 2.496, 13.369], [-26.605, 2.613, 13.43], [-4.567, 0.623, 13.425], [-10.038, 0.69, 13.443], [-15.644, 0.673, 13.428], [-21.087, 0.571, 13.48], [-26.649, 0.712, 13.434], [-0.912, 5.182, 13.419], [-6.344, 5.098, 13.343], [-11.881, 5.242, 13.431], [-17.431, 5.157, 13.401], [-22.913, 5.116, 13.423], [-0.914, 3.264, 13.442], [-6.377, 3.178, 13.428], [-11.94, 3.318, 13.378], [-17.401, 3.248, 13.426], [-22.875, 3.205, 13.474], [-4.205, 3.418, 15.739], [-26.981, 0.905, 15.513], [-13.182, 3.436, 14.972], [-8.777, 0.967, 15.049], [-22.515, 3.463, 15.562], [-17.962, 0.75, 15.772], [-6.59, 2.467, 15.304], [-29.271, -0.322, 15.725], [-15.211, 2.267, 15.83], [-10.852, -0.249, 15.762], [-24.755, 2.272, 15.539], [-20.208, -0.23, 15.152], [-4.063, 0.8, 15.384], [-27.003, 3.562, 15.735], [-13.116, 0.91, 15.594], [-8.743, 3.647, 15.632], [-22.485, 1.003, 15.73], [-17.772, 3.42, 15.398], [-6.543, -0.104, 15.821], [-29.354, 2.272, 15.382], [-15.372, -0.331, 15.532], [-10.954, 2.339, 15.834], [-24.7, -0.313, 15.517], [-20.091, 2.358, 15.694], [-5.511, 1.069, 17.794], [-28.526, 3.532, 17.793], [-14.758, 0.929, 17.841], [-10.143, 3.563, 17.877], [-23.926, 0.947, 17.774], [-19.235, 3.709, 17.668], [-7.925, -0.354, 17.886], [-3.221, 2.242, 17.699], [-16.974, -0.326, 17.768], [-12.547, 2.236, 17.807], [-26.209, -0.335, 17.774], [-21.642, 2.27, 17.804], [-5.63, 3.602, 17.811], [-28.498, 0.981, 17.698], [-14.766, 3.61, 17.793], [-10.166, 0.987, 17.867], [-23.915, 3.558, 17.759], [-19.364, 1.056, 17.852], [-7.853, 2.216, 17.66], [-3.326, -0.324, 17.779], [-17.048, 2.27, 17.738], [-12.463, -0.365, 17.778], [-26.207, 2.234, 17.788], [-21.581, -0.342, 17.733], [-7.092, 3.568, 19.95], [-30.014, 0.982, 19.95], [-16.26, 3.568, 19.95], [-11.676, 0.982, 19.95], [-25.43, 3.568, 19.95], [-20.845, 0.982, 19.95], [-4.799, -0.311, 19.95], [-27.722, 2.275, 19.95], [-13.968, -0.311, 19.95], [-9.384, 2.275, 19.95], [-23.137, -0.311, 19.95], [-18.553, 2.275, 19.95], [-7.092, 0.982, 19.95], [-30.014, 3.568, 19.95], [-16.26, 0.982, 19.95], [-11.676, 3.568, 19.95], [-25.43, 0.982, 19.95], [-20.845, 3.568, 19.95], [-4.799, 2.275, 19.95], [-27.722, -0.311, 19.95], [-13.968, 2.275, 19.95], [-9.384, -0.311, 19.95], [-23.137, 2.275, 19.95], [-18.553, -0.311, 19.95], [-4.035, 3.568, 22.096], [-26.958, 0.982, 22.096], [-13.204, 3.568, 22.096], [-8.62, 0.982, 22.096], [-22.373, 3.568, 22.096], [-17.789, 0.982, 22.096], [-6.327, 2.275, 22.096], [-29.25, -0.311, 22.096], [-15.496, 2.275, 22.096], [-10.912, -0.311, 22.096], [-24.665, 2.275, 22.096], [-20.081, -0.311, 22.096], [-4.035, 0.982, 22.096], [-26.958, 3.568, 22.096], [-13.204, 0.982, 22.096], [-8.62, 3.568, 22.096], [-22.373, 0.982, 22.096], [-17.789, 3.568, 22.096], [-6.327, -0.311, 22.096], [-29.25, 2.275, 22.096], [-15.496, -0.311, 22.096], [-10.912, 2.275, 22.096], [-24.665, -0.311, 22.096], [-20.081, 2.275, 22.096]]}, "structure_relaxed_by_DFT": {"cell_angstrom": [[0.0, 5.173, 0.0], [-27.507, 0.0, 0.0], [0.0, 0.0, 27.596]], "elements": ["Ga", "Ga", "Ga", "Ga", "Ga", "Ga", "Ga", "Ga", "Ga", "Ga", "N", "N", "N", "N", "N", "N", "N", "N", "N", "N", "Ga", "Ga", "Ga", "Ga", "Ga", "N", "N", "N", "N", "N", "Ga", "Ga", "Ga", "Ga", "Ga", "N", "N", "N", "N", "N", "Ga", "Ga", "Ga", "Ga", "Ga", "Ga", "Ga", "Ga", "Ga", "Ga", "N", "N", "N", "N", "N", "N", "N", "N", "N", "N", "Ga", "Ga", "Ga", "Ga", "Ga", "Ga", "Ga", "Ga", "Ga", "Ga", "N", "N", "N", "N", "N", "N", "N", "N", "N", "N", "Ga", "Ga", "Ga", "Ga", "Ga", "Ga", "Ga", "Ga", "Ga", "Ga", "N", "N", "N", "N", "N", "N", "N", "N", "N", "N", "Ga", "Ga", "Ga", "Ga", "Ga", "N", "N", "N", "N", "N", "Ga", "Ga", "Ga", "Ga", "Ga", "N", "N", "N", "N", "N", "Cu", "Cu", "Cu", "Cu", "Cu", "Cu", "Cu", "Cu", "Cu", "Cu", "Cu", "Cu", "Cu", "Cu", "Cu", "Cu", "Cu", "Cu", "Au", "Au", "Au", "Au", "Au", "Au", "Cu", "Cu", "Cu", "Cu", "Cu", "Cu", "Cu", "Cu", "Cu", "Cu", "Cu", "Cu", "Cu", "Cu", "Cu", "Cu", "Cu", "Cu", "Au", "Au", "Au", "Au", "Au", "Au", "Cu", "Cu", "Cu", "Cu", "Cu", "Cu", "Cu", "Cu", "Cu", "Cu", "Cu", "Cu", "Cu", "Cu", "Cu", "Cu", "Cu", "Cu", "Au", "Au", "Au", "Au", "Au", "Au", "Cu", "Cu", "Cu", "Cu", "Cu", "Cu", "Cu", "Cu", "Cu", "Cu", "Cu", "Cu", "Cu", "Cu", "Cu", "Cu", "Cu", "Cu", "Au", "Au", "Au", "Au", "Au", "Au"], "positions_angstrom": [[-3.49, 5.05, 5.707], [-8.991, 5.05, 5.707], [-14.493, 5.05, 5.707], [-19.994, 5.05, 5.707], [-25.496, 5.05, 5.707], [-2.012, 2.463, 5.707], [-7.513, 2.463, 5.707], [-13.014, 2.463, 5.707], [-18.516, 2.463, 5.707], [-24.017, 2.463, 5.707], [-3.68, 3.239, 5.5], [-9.181, 3.239, 5.5], [-14.682, 3.239, 5.5], [-20.184, 3.239, 5.5], [-25.685, 3.239, 5.5], [-1.822, 0.653, 5.5], [-7.324, 0.653, 5.5], [-12.825, 0.653, 5.5], [-18.327, 0.653, 5.5], [-23.828, 0.653, 5.5], [-4.595, 2.587, 7.051], [-10.097, 2.587, 7.051], [-15.598, 2.587, 7.051], [-21.1, 2.587, 7.051], [-26.601, 2.587, 7.051], [-4.59, 0.642, 7.08], [-10.091, 0.642, 7.08], [-15.593, 0.642, 7.08], [-21.094, 0.642, 7.08], [-26.596, 0.642, 7.08], [-0.906, 0.001, 7.051], [-6.408, 0.001, 7.051], [-11.909, 0.001, 7.051], [-17.41, 0.001, 7.051], [-22.912, 0.001, 7.051], [-0.912, 3.228, 7.08], [-6.413, 3.228, 7.08], [-11.914, 3.228, 7.08], [-17.416, 3.228, 7.08], [-22.917, 3.228, 7.08], [-3.668, 5.164, 8.689], [-9.169, 5.164, 8.689], [-14.67, 5.164, 8.689], [-20.172, 5.164, 8.689], [-25.673, 5.164, 8.689], [-1.834, 2.578, 8.689], [-7.335, 2.578, 8.689], [-12.837, 2.578, 8.689], [-18.338, 2.578, 8.689], [-23.84, 2.578, 8.689], [-3.668, 3.215, 8.689], [-9.169, 3.215, 8.689], [-14.67, 3.215, 8.689], [-20.172, 3.215, 8.689], [-25.673, 3.215, 8.689], [-1.834, 0.629, 8.689], [-7.335, 0.629, 8.689], [-12.837, 0.629, 8.689], [-18.338, 0.629, 8.689], [-23.84, 0.629, 8.689], [-0.903, 5.169, 10.272], [-6.403, 5.152, 10.251], [-11.921, 5.177, 10.275], [-17.422, 5.163, 10.275], [-22.935, 5.156, 10.279], [-4.574, 2.568, 10.276], [-10.087, 2.584, 10.268], [-15.597, 2.585, 10.272], [-21.093, 2.565, 10.263], [-26.574, 2.582, 10.285], [-0.9, 3.221, 10.261], [-6.408, 3.207, 10.262], [-11.912, 3.232, 10.25], [-17.426, 3.217, 10.268], [-22.928, 3.207, 10.284], [-4.576, 0.622, 10.27], [-10.087, 0.639, 10.264], [-15.59, 0.637, 10.266], [-21.103, 0.618, 10.266], [-26.578, 0.634, 10.28], [-3.639, -0.02, 11.871], [-9.152, 0.002, 11.855], [-14.677, 0.012, 11.885], [-20.185, -0.041, 11.861], [-25.68, 0.01, 11.913], [-1.808, 2.581, 11.865], [-7.323, 2.554, 11.863], [-12.86, 2.614, 11.836], [-18.328, 2.573, 11.888], [-23.83, 2.574, 11.913], [-3.628, 3.216, 11.853], [-9.141, 3.238, 11.851], [-14.672, 3.247, 11.849], [-20.152, 3.196, 11.844], [-25.646, 3.242, 11.881], [-1.834, 0.646, 11.854], [-7.331, 0.619, 11.833], [-12.849, 0.679, 11.858], [-18.379, 0.636, 11.848], [-23.85, 0.634, 11.879], [-4.532, 2.546, 13.42], [-10.127, 2.648, 13.385], [-15.579, 2.605, 13.441], [-21.083, 2.494, 13.369], [-26.576, 2.609, 13.445], [-4.578, 0.631, 13.387], [-10.046, 0.709, 13.393], [-15.654, 0.682, 13.379], [-21.1, 0.569, 13.434], [-26.657, 0.707, 13.403], [-0.928, 5.185, 13.435], [-6.348, 5.101, 13.33], [-11.893, 5.261, 13.427], [-17.446, 5.174, 13.407], [-22.93, 5.124, 13.431], [-0.889, 3.267, 13.402], [-6.354, 3.183, 13.37], [-11.928, 3.336, 13.328], [-17.381, 3.259, 13.39], [-22.846, 3.208, 13.428], [-4.195, 3.461, 15.696], [-27.024, 0.926, 15.497], [-13.167, 3.472, 14.938], [-8.804, 0.985, 14.997], [-22.542, 3.483, 15.49], [-17.953, 0.823, 15.7], [-6.619, 2.512, 15.228], [-29.297, -0.32, 15.712], [-15.193, 2.29, 15.815], [-10.885, -0.259, 15.734], [-24.793, 2.309, 15.527], [-20.201, -0.182, 15.103], [-4.092, 0.816, 15.346], [-27.017, 3.59, 15.709], [-13.118, 0.929, 15.548], [-8.775, 3.667, 15.594], [-22.525, 1.044, 15.711], [-17.787, 3.454, 15.352], [-6.579, -0.073, 15.792], [-29.364, 2.272, 15.326], [-15.381, -0.317, 15.487], [-10.966, 2.328, 15.81], [-24.728, -0.272, 15.478], [-20.11, 2.393, 15.684], [-5.516, 1.056, 17.763], [-28.542, 3.526, 17.744], [-14.782, 0.928, 17.79], [-10.16, 3.565, 17.828], [-23.949, 0.947, 17.744], [-19.26, 3.656, 17.71], [-7.943, -0.359, 17.841], [-3.24, 2.242, 17.648], [-17.008, -0.332, 17.686], [-12.571, 2.239, 17.755], [-26.218, -0.332, 17.736], [-21.657, 2.263, 17.763], [-5.645, 3.602, 17.751], [-28.511, 0.984, 17.671], [-14.79, 3.621, 17.775], [-10.175, 0.976, 17.826], [-23.924, 3.549, 17.706], [-19.376, 1.017, 17.783], [-7.857, 2.215, 17.595], [-3.336, -0.325, 17.734], [-17.058, 2.264, 17.683], [-12.491, -0.366, 17.73], [-26.227, 2.236, 17.743], [-21.595, -0.347, 17.665], [-7.09, 3.562, 19.886], [-30.013, 0.976, 19.886], [-16.259, 3.562, 19.886], [-11.675, 0.976, 19.886], [-25.428, 3.562, 19.886], [-20.844, 0.976, 19.886], [-4.798, -0.318, 19.886], [-27.72, 2.269, 19.886], [-13.967, -0.318, 19.886], [-9.382, 2.269, 19.886], [-23.136, -0.318, 19.886], [-18.551, 2.269, 19.886], [-7.09, 0.976, 19.886], [-30.013, 3.562, 19.886], [-16.259, 0.976, 19.886], [-11.675, 3.562, 19.886], [-25.428, 0.976, 19.886], [-20.844, 3.562, 19.886], [-4.798, 2.269, 19.886], [-27.72, -0.318, 19.886], [-13.967, 2.269, 19.886], [-9.382, -0.318, 19.886], [-23.136, 2.269, 19.886], [-18.551, -0.318, 19.886], [-4.034, 3.562, 22.031], [-26.956, 0.976, 22.031], [-13.203, 3.562, 22.031], [-8.618, 0.976, 22.031], [-22.372, 3.562, 22.031], [-17.787, 0.976, 22.031], [-6.326, 2.269, 22.031], [-29.248, -0.318, 22.031], [-15.495, 2.269, 22.031], [-10.91, -0.318, 22.031], [-24.664, 2.269, 22.031], [-20.08, -0.318, 22.031], [-4.034, 0.976, 22.031], [-26.956, 3.562, 22.031], [-13.203, 0.976, 22.031], [-8.618, 3.562, 22.031], [-22.372, 0.976, 22.031], [-17.787, 3.562, 22.031], [-6.326, -0.318, 22.031], [-29.248, 2.269, 22.031], [-15.495, -0.318, 22.031], [-10.91, 2.269, 22.031], [-24.664, -0.318, 22.031], [-20.08, 2.269, 22.031]]}, "run_times": ["search of a film's placings with PET-MAD (216 atoms): 274 s on 16 vCPUs (AMD EPYC).", "r²SCAN+rVV10 relaxation of a slab, 5 runs (96 to 216 atoms): 141 to 1,686 s each on 16 vCPUs (AMD EPYC, Intel Xeon).", "r²SCAN+rVV10 levels of a slab (216 atoms): 278 s on 16 vCPUs (Intel Xeon)."]}